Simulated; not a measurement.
{"formula": "Rb3CuCl5", "space_group": "Ibam", "property": "refractive index and optical absorption", "method": {"name": "r²SCAN+rVV10 by independent particles, moved to HSE06's gap, without excitons, local fields, phonons or spin–orbit coupling", "program": "dft", "known_error": "We have no test on magnets, and in our tests on 54 other crystals with direct gaps over 1.2 eV, it missed the refractive index measured below the gap by 3% on average."}, "notes": ["The onsets share the error of HSE06's gap. In our tests on 44 magnetic insulators of 3d metals, HSE06 missed the measured gap, mostly an edge of absorption, by 0.7 eV on average, and was usually too wide.", "Coordinates of k are in the reciprocal axes of the conventional cell.", "The remaining notes are on the crystal's structure and ground state.", "Without a U, the gap in r²SCAN+rVV10 of a compound with moments on an open d shell can be several times too narrow.", "r²SCAN+rVV10 can choose the wrong magnetic order, or give one to a crystal that really has none."], "caution": "Some of these results are doubtful; see the notes after them.", "structure": {"cell": {"a": 8.484, "b": 8.733, "c": 14.273}, "sites": [["Rb", "4a", 0, 0, 0.25], ["Rb", "8j", 0.1649, 0.3407, 0], ["Cu", "4b", 0.5, 0, 0.25], ["Cl", "4c", 0, 0, 0], ["Cl", "16k", 0.1254, 0.3432, 0.3484]], "relaxed_in": "r²SCAN+rVV10", "starting_structure": "a calculated one from the Alexandria database"}, "values": {"refractive_index_at_long_wavelengths": 1.66, "electronic_permittivity": 2.75, "refractive_index_at_589_nm": 1.74, "refractive_index_at_589_nm_by_polarisation": {"along a": 1.72, "along b": 1.72, "along c": 1.78}, "birefringence_at_long_wavelengths": 0.041, "birefringence_at_589_nm": 0.065, "abbe_number": null, "onset_of_direct_absorption_at_1_per_μm_eV": 2.34, "onset_above_band_gap_eV": 0.06, "onset_of_direct_absorption_at_10_per_μm_eV": 3.67, "direct_absorption_at_589_nm_per_μm": 0, "efficiency_of_an_ideal_solar_cell_0.5_μm_thick_by_direct_absorption_percent": 13.9}, "ground_state": {"method": "r²SCAN+rVV10", "program": "dft", "energy_above_hull_meV_per_atom": 23, "magnetic_order": "ferromagnetic", "kind_of_order_is_decided_in_this_method": false}, "notes_on_the_results": {"notes": ["Every transition is moved up by 1.61 eV, which makes the least direct gap 2.30 eV, as in HSE06. The band gap in HSE06 is 2.27 eV, and without phonons nothing is absorbed between the two.", "The transition across r²SCAN+rVV10's least direct gap, at a point near k = (0.39, 0, 0), is forbidden or nearly so: its Kane energy 2|p|²/m is under 0.01 eV. No transition at that point up to 3.0 eV higher has a mean Kane energy of 1 eV.", "The polarisations' onsets lie close together: their spread, from where one reaches 1 per μm to where all do, is 0.03 eV.", "Up to 9 eV, the mean ε₂, smoothed by 0.1 eV, has 5 peaks, of which the lowest in energy and the most prominent are 0.64 at 2.7 eV, 0.90 at 3.7 eV, 1.4 at 5.4 eV and 0.99 at 6.2 eV.", "The mean index doesn't rise from 656 nm to 486, where it is 1.71 and 1.71, so it has no Abbe number.", "Sunlight (AM1.5G) offers 9.4 mA/cm² above the band gap of 2.27 eV, of which a film 500 nm thick on a mirror, with no reflection at its front, absorbs 7.7. With only the radiative loss of a perfect absorber with that gap, a film's efficiency would be 13.9%. That is as uncertain as the absorption near the edge.", "The shift exceeds the gap that it corrects, so the strength of the absorption near the edge is uncertain. Where that absorption is strong, the index is uncertain too, even at long wavelengths. In a magnet one shift for all transitions is crude, and those within an ion's own shell, which colour many such crystals, are missing.", "The remaining notes are on the crystal's structure and ground state.", "The crystal's relaxation began in space group I4/mcm with 18 atoms in the primitive cell, and didn't keep that symmetry.", "The magnetic order is undecided, since the lowest states are too close to rank with confidence.", "The gap depends on the order: in r²SCAN+rVV10 and on the same k-points, another state, with opposed spins and no net moment, has a gap that is 0.06 eV wider."]}, "run_times": {"this_property": ["HSE06 single point with band energies (18 atoms, 16 k-points, bands at 4 k-points, spin-polarised): 62 s on 16 vCPUs (Intel Xeon).", "r²SCAN+rVV10 single point with independent-particle optics (18 atoms, 72 k-points, 36-point k-mesh for the optics, 175 bands, k·p interpolation between the k-points, spin-polarised): 33 s on 16 vCPUs (AMD EPYC).", "r²SCAN+rVV10 single point with independent-particle optics (18 atoms, 72 k-points, 1 k-point for the optics, 29 empty bands, spin-polarised): 34 s on 16 vCPUs (AMD EPYC).", "Together these used 34 vCPU-minutes."]}}